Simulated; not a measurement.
{"formula": "Yb4OCl6", "space_group": "P6_3mc", "property": "phonon spectrum", "method": {"name": "harmonic phonons by finite displacements in r²SCAN", "program": "The DFT code for the forces and phonopy 4.13 for the interpolation, with our own scripts for the force constants and sums", "known_error": "In our tests of r²SCAN on insulators without moments, the highest optical frequency at Γ, without any longitudinal shift, was typically 1.3% from the measured one (91 crystals) and the entropy at 298 K 1.2% (62), with nine in ten within about 6 and 4%, but one soft polar mode was 30% too low."}, "notes": ["The force constants are from frozen waves at 4 distinct wavevectors, on a superlattice that is at least 13 Å across.", "The LO–TO splitting is from Born charges and ε∞ found by perturbation theory with r²SCAN.", "The optical frequencies at Γ are without the shift of the longitudinal modes.", "The sums over the modes are given whether or not the crystal survives to each temperature, and leave out anharmonicity and thermal expansion.", "An instability between the calculated wavevectors could be missed, as could a weak one to a uniform strain.", "The Debye temperature is that of a Debye spectrum with the same mean frequency, and can lie far from the usual one, which rests on the sound waves.", "The dispersion's lines are in the reciprocal axes of the conventional cell, and run from Γ up to the wave that doubles the primitive cell. A point with * is interpolated, which is least sure for the lowest branches, and can make a real mode imaginary. At ζ = 0 the longitudinal modes have their shift for that direction.", "The values leave out spin–orbit coupling.", "The remaining notes are on the crystal's structure and ground state.", "r²SCAN binds trivalent Yb too weakly, by about 0.6 eV for each Yb atom beyond its usual error, and divalent YbCl₂ by 0.4, in our tests against measurement.", "r²SCAN puts ytterbium's filled 4f states too high, so the real gap may be much wider than r²SCAN's.", "With spin–orbit coupling a gap in r²SCAN is usually too narrow, so it needn't be nearer the real one than the gap without."], "caution": "The crystal's structure or ground state is in some doubt; see the notes after the results.", "values": {"has_imaginary_modes": false, "highest_frequency_cm-1": 432, "optical_frequencies_at_gamma_cm-1": [36, 36, 49, 51, 51, 55, 58, 58, 58, 64, 64, 73, 73, 87, 87, 93, 93, 99, 99, 101, 103, 103, 103, 105, 120, 121, 137, 138, 141, 142, 142, 143, 143, 150, 150, 157, 157, 161, 164, 164, 171, 172, 172, 172, 198, 198, 202, 202, 204, 205, 206, 214, 214, 223, 224, 230, 230, 403, 403, 404, 404, 411, 412], "highest_longitudinal_frequency_at_gamma_cm-1": 432, "frequencies_at_zone_boundary_cm-1": {"M": [25, 25, 33, 36, 44, 45, 48, 53, 56, 57, 61, 64, 70, 70, 71, 71, 82, 82, 86, 92, 95, 95, 97, 100, 108, 109, 118, 124, 126, 133, 133, 135, 139, 146, 149, 151, 153, 154, 156, 159, 159, 159, 168, 172, 176, 182, 185, 190, 191, 192, 197, 202, 207, 212, 215, 223, 224, 228, 230, 231, 399, 404, 409, 411, 411, 421], "L": [32, 32, 36, 36, 44, 44, 48, 48, 55, 55, 66, 66, 75, 75, 77, 77, 82, 82, 85, 85, 94, 94, 96, 96, 103, 103, 113, 113, 129, 129, 135, 135, 143, 143, 145, 145, 156, 156, 158, 158, 169, 169, 173, 173, 178, 178, 184, 184, 188, 188, 199, 199, 208, 208, 219, 219, 225, 225, 232, 232, 403, 403, 404, 404, 423, 423], "A": [32, 32, 32, 32, 44, 44, 44, 44, 52, 52, 62, 62, 67, 67, 67, 67, 90, 90, 92, 92, 92, 92, 100, 100, 100, 100, 119, 119, 124, 124, 141, 141, 145, 145, 145, 145, 156, 156, 156, 156, 167, 167, 167, 167, 168, 168, 198, 198, 200, 200, 200, 200, 217, 217, 219, 219, 222, 222, 222, 222, 403, 403, 403, 403, 425, 425]}, "dispersion_cm-1": {"(ζ, 0, 0)": {"ζ = 0": [0, 0, 0, 36, 36, 49, 51, 52, 55, 58, 58, 58, 64, 64, 73, 73, 87, 90, 93, 93, 99, 101, 103, 103, 103, 105, 107, 120, 121, 137, 138, 141, 142, 142, 143, 150, 150, 157, 157, 161, 164, 164, 169, 171, 172, 172, 184, 198, 202, 202, 202, 204, 205, 206, 214, 214, 223, 224, 230, 233, 403, 404, 404, 411, 412, 422], "ζ = 1/4*": [16, 16, 34, 35, 37, 45, 50, 51, 54, 55, 60, 64, 64, 67, 72, 74, 83, 89, 89, 92, 97, 98, 100, 100, 106, 107, 117, 119, 123, 135, 137, 137, 139, 144, 148, 150, 150, 155, 158, 158, 161, 163, 167, 173, 174, 179, 185, 188, 198, 199, 200, 202, 204, 211, 217, 217, 224, 225, 229, 233, 400, 404, 407, 411, 412, 421], "ζ = 1/2": [25, 25, 33, 36, 44, 45, 48, 53, 56, 57, 61, 64, 70, 70, 71, 71, 82, 82, 86, 92, 95, 95, 97, 100, 108, 109, 118, 124, 126, 133, 133, 135, 139, 146, 149, 151, 153, 154, 156, 159, 159, 159, 168, 172, 176, 182, 185, 190, 191, 192, 197, 202, 207, 212, 215, 223, 224, 228, 230, 231, 399, 404, 409, 411, 411, 421]}, "(ζ, ζ, 0)": {"ζ = 0": [0, 0, 0, 36, 36, 49, 51, 52, 55, 58, 58, 58, 64, 64, 73, 73, 87, 90, 93, 93, 99, 101, 103, 103, 103, 105, 107, 120, 121, 137, 138, 141, 142, 142, 143, 150, 150, 157, 157, 161, 164, 164, 169, 171, 172, 172, 184, 198, 202, 202, 202, 204, 205, 206, 214, 214, 223, 224, 230, 233, 403, 404, 404, 411, 412, 422], "ζ = 1/3*": [29, 29, 33, 39, 44, 44, 49, 49, 54, 58, 63, 63, 68, 70, 74, 74, 81, 81, 89, 93, 94, 94, 98, 98, 106, 106, 117, 124, 131, 131, 136, 136, 142, 145, 145, 150, 153, 153, 155, 155, 160, 162, 168, 171, 180, 180, 186, 187, 187, 194, 194, 201, 210, 210, 220, 223, 223, 226, 231, 231, 398, 407, 407, 411, 411, 420], "ζ = 1/2": [25, 25, 33, 36, 44, 45, 48, 53, 56, 57, 61, 64, 70, 70, 71, 71, 82, 82, 86, 92, 95, 95, 97, 100, 108, 109, 118, 124, 126, 133, 133, 135, 139, 146, 149, 151, 153, 154, 156, 159, 159, 159, 168, 172, 176, 182, 185, 190, 191, 192, 197, 202, 207, 212, 215, 223, 224, 228, 230, 231, 399, 404, 409, 411, 411, 421]}, "(0, 0, ζ)": {"ζ = 0": [0, 0, 0, 36, 36, 49, 51, 51, 55, 58, 58, 58, 64, 64, 73, 73, 87, 87, 93, 93, 99, 99, 102, 103, 103, 103, 105, 120, 131, 137, 141, 142, 142, 143, 143, 147, 150, 150, 157, 157, 164, 164, 165, 172, 172, 172, 198, 198, 200, 202, 202, 204, 206, 207, 214, 214, 223, 224, 230, 230, 403, 403, 404, 404, 412, 432], "ζ = 1/4*": [18, 18, 37, 37, 40, 47, 47, 50, 51, 51, 54, 59, 66, 66, 71, 71, 91, 91, 93, 93, 96, 98, 98, 99, 102, 102, 109, 122, 129, 131, 140, 142, 143, 143, 144, 144, 154, 154, 157, 157, 163, 163, 168, 170, 171, 171, 197, 199, 199, 201, 201, 201, 210, 212, 216, 216, 222, 223, 228, 228, 403, 403, 403, 403, 417, 430], "ζ = 1/2": [32, 32, 32, 32, 44, 44, 44, 44, 52, 52, 62, 62, 67, 67, 67, 67, 90, 90, 92, 92, 92, 92, 100, 100, 100, 100, 119, 119, 124, 124, 141, 141, 145, 145, 145, 145, 156, 156, 156, 156, 167, 167, 167, 167, 168, 168, 198, 198, 200, 200, 200, 200, 217, 217, 219, 219, 222, 222, 222, 222, 403, 403, 403, 403, 425, 425]}}, "density_of_states": {"bin_width_cm-1": 25, "percent_of_modes": [1, 11, 12, 13, 7, 11, 14, 10, 9, 4, 0, 0, 0, 0, 0, 0, 8, 0]}, "mean_frequency_cm-1": 154, "mean_frequency_by_element_cm-1": {"Yb": 80, "O": 395, "Cl": 162}, "debye_temperature_of_the_mean_frequency_K": 295, "widest_gap_cm-1": 165, "branch_groups": [{"branches": 60, "range_cm-1": [0, 233], "kinetic_energy_percent": {"Cl": 60, "Yb": 40}}, {"branches": 6, "range_cm-1": [398, 432], "kinetic_energy_percent": {"O": 95}}], "zero_point_energy_meV_per_atom": 28.6, "vibrational_free_energy_meV_per_atom": {"50 K": 27, "100 K": 22, "200 K": -2, "298 K": -37, "600 K": -186, "1000 K": -443}, "vibrational_entropy_J_per_K_mol_atoms": {"50 K": 6.2, "100 K": 15.5, "200 K": 29.3, "298 K": 38.4, "600 K": 55.2, "1000 K": 67.8}, "isochoric_heat_capacity_J_per_K_mol_atoms": {"50 K": 9.6, "100 K": 17.1, "200 K": 22.0, "298 K": 23.5, "600 K": 24.6, "1000 K": 24.8}, "isochoric_specific_heat_at_298_K_J_per_g_K": 0.28, "mean_on_site_force_constant_N_per_m": {"Yb": 90, "O": 151, "Cl": 60}, "rms_displacement_along_one_axis_at_298_K_Å": {"Yb": 0.122, "O": 0.101, "Cl": 0.126}, "rms_displacement_along_one_axis_at_0_K_Å": {"Yb": 0.04, "O": 0.056, "Cl": 0.059}, "rms_displacement_by_axis_at_298_K_Å": {"Yb": {"c": 0.116, "perpendicular to c": 0.125}, "O": {"c": 0.103, "perpendicular to c": 0.1}, "Cl": {"c": 0.127, "perpendicular to c": 0.125}}}, "structure": {"cell": {"a": 9.051, "c": 6.819}, "sites": [["Yb", "2b", "1/3", "2/3", 0], ["Yb", "6c", 0.1976, 0.8024, 0.4334], ["O", "2b", "1/3", "2/3", 0.3256], ["Cl", "6c", 0.1384, 0.8616, 0.0464], ["Cl", "6c", 0.4643, 0.5357, 0.7213]], "relaxed_in": "r²SCAN", "starting_structure": "a calculated one from the Materials Project"}, "ground_state": {"method": "r²SCAN", "program": "dft", "energy_above_hull_meV_per_atom": 0, "magnetic_order": "none"}, "notes_on_the_results": {"notes": ["The zone's boundary is listed only where a wave doubles the cell. The softest mode there has 78% of its kinetic energy on Yb and 20% on Cl, and moves the atoms mostly along c.", "The remaining notes are on the crystal's structure and ground state.", "The ground state's band edges weren't searched for again with spin–orbit coupling, so its gap with that may be too wide."]}, "run_times": {"this_property": ["r²SCAN single point, 63 runs: from 39 s (22 atoms, 6×6×6 k-mesh) to 11 min (44 atoms, 108 k-points) on 16 vCPUs, summing to 3.1 h.", "r²SCAN DFPT permittivity and Born charges with their ground state (22 atoms, 80 k-points, 96-point k-mesh for the field's response in a reduced basis): 9.0 min on 16 vCPUs (AMD EPYC).", "phonopy, phonon spectrum and thermal properties from given force constants (22 atoms): 4 s on 4 vCPUs (AMD EPYC).", "phonopy, phonon density of states from given force constants (22 atoms): 2 s on 4 vCPUs (AMD EPYC).", "phonopy, phonon dispersion from given force constants (22 atoms): 2 s on 4 vCPUs (AMD EPYC).", "Together these used 53 vCPU-hours."]}}